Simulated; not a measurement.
{"formula": "LaZr2Zn9", "space_group": "R-3m", "property": "orbital make-up of the electronic states", "method": {"name": "r²SCAN, with Löwdin's projections of the states", "program": "our DFT code", "known_error": "In our tests on 61 crystals, our DFT code and VASP agreed within 0.05 eV on a centre and 1 point on a share nine times in ten, but another choice of orbitals often changes a share by 10 to 60% of itself, and typically moves a centre by 0.1 eV, or by 0.3 for an early metal's d and 0.7 for a metal's p."}, "notes": ["Our DFT code projects the states on free atoms' orbitals, made orthogonal by Löwdin's method, and our own script averages over energy, so counts and shares are approximate.", "A shell's centre is the mean energy of the middle 80% of its filled states, over all its element's atoms, and its marks are the means around their 10% and 90% points. Its count includes its share of the bonds, so a formally empty shell has one too.", "In our tests against measurement (in arXiv:1505.05245 and arXiv:2007.11150), r²SCAN put the d states of Zn and Cd 1.6 to 3.2 eV too high.", "Energies are from the Fermi level, and states are counted down to −12 eV, or −17 for La 5d, Zr 4d and Zn 3d. A shell may have gaps between its marks, so its centre is a mean and needn't be a level. Weight in a distant band can pull a mark far out, and the centre too.", "Densities of states are of both spins, and are converged to about 5%, except beside narrow peaks and in dips. Those at the Fermi level are averaged over about 0.1 eV, so beside a steep edge they take in its tail.", "The rest of the states lies in shells that aren't named, such as most elements' outer s, or in no orbital, as between the atoms. Most metals' empty p shells aren't projected on, so their neighbours' counts and shares take in part of that weight.", "The d shell of La is wide enough to take in part of the neighbours' states, so its weight in the filled states and at the Fermi level can be too high.", "The f shell of La is empty in the free atom, so its count is mixed in from other states, and its weight in the filled states and at the Fermi level depends much on the projection.", "The remaining notes are on the crystal's structure and ground state.", "r²SCAN can give a metal moments that are too large, or that the real one lacks, and can choose the wrong order."], "structure": {"cell": {"a": 5.299, "c": 25.307}, "sites": [["La", "3a", 0, 0, 0], ["Zr", "6c", 0, 0, 0.1455], ["Zn", "3b", 0, 0, 0.5], ["Zn", "6c", 0, 0, 0.3356], ["Zn", "18h", 0.1629, 0.8371, 0.2475]], "relaxed_in": "r²SCAN", "starting_structure": "a calculated one from the Alexandria database"}, "values": {"filled_shells": {"La 5d": {"electrons_per_atom": 3.2, "centre_eV": -2.26, "lower_mark_eV": -6.8, "upper_mark_eV": -0.4}, "La 4f": {"electrons_per_atom": 0.2, "centre_eV": -1.44, "lower_mark_eV": -5.7, "upper_mark_eV": -0.2}, "Zr 4d": {"electrons_per_atom": 3.5, "centre_eV": -1.53, "lower_mark_eV": -5.2, "upper_mark_eV": -0.3}, "Zn 3d": {"electrons_per_atom": 10.0, "centre_eV": -7.45, "lower_mark_eV": -8.1, "upper_mark_eV": -6.9}}, "states_at_the_fermi_level_per_eV_per_atom": 0.42, "mean_states_per_eV_per_atom_in_ranges_from_the_fermi_level": {"−1.5 to 0 eV": 0.57, "−0.3 to 0 eV": 0.45, "0 to 0.3 eV": 0.44, "0 to 1.5 eV": 0.35}, "shares_at_the_fermi_level_percent": {"Zr 4d": 44, "La 5d": 15, "Zn 3d": 2, "La 4f": 2, "the rest": 38}, "states_at_the_fermi_level_per_eV_per_atom_of_its_element": {"La 5d": 0.76, "La 4f": 0.095, "Zr 4d": 1.11, "Zn 3d": 0.011}}, "ground_state": {"method": "r²SCAN", "program": "our DFT code", "energy_above_hull_meV_per_atom": 4, "magnetic_order": "ferromagnetic"}, "notes_on_the_results": {"notes": ["Within 1.5 eV of the Fermi level the density of states, per eV and atom and averaged over about 0.1 eV, is highest (0.75) at −0.85 eV. It stays above half of that from −1.83 to +0.62 eV, which reaches beyond those 1.5 eV. Within 1.5 eV of the Fermi level it is lowest (0.18) at +0.90 eV."]}, "run_times": {"this_property": ["Our DFT code, r²SCAN single point with density of states (12 atoms, 8×8×8 k-mesh, 15×15×15 k-mesh for the density of states, spin-polarised): 91 s on 16 vCPUs (AMD EPYC)."]}}